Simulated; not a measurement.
{"formula": "Ba3Zn2Ga2", "space_group": "C2/m", "property": "optical response and colour of a metal", "method": {"name": "r²SCAN", "program": "dft", "known_error": "In our tests on 21 metals, its reflectance near 633 nm missed the measured one by 4 percentage points in the median, but by 19 to 28 in copper, TiN and AuAl₂, and in an earlier test by 38 in VN."}, "notes": ["The spectrum is that of independent particles, without local fields or spin–orbit coupling. The free electrons' damping isn't calculated, but taken as 0.1 eV. The transitions between bands are smeared by 0.1 eV, and their lifetimes, which would smooth peaks and dips, are left out.", "A reflectance is a flat surface's at normal incidence, and the colour is that of its mirror reflection in daylight. They and ε are means over polarisations. The film is free-standing and has that mean ε, and the sunlight is AM1.5G. The sphere is far smaller than the wavelength, and a value for a range is a mean over photon energy.", "The lowest plasmon is taken as the first energy at which ε₁ rises through zero with an ε₂ under 2, or under 5 if that zero is sharp. The strongest peak of energy loss can lie far higher. Over 8 eV ε₁ often grazes zero, so the plasmon can be many eV wide, and another zero could have counted. Its energy hasn't been tested against measurement."], "structure": {"cell": {"a": 11.507, "b": 5.15, "c": 8.098, "beta": 109.12}, "sites": [["Ba", "2a", 0, 0, 0], ["Ba", "4i", 0.1906, 0, 0.6395], ["Zn", "4i", 0.3087, 0, 0.0798], ["Ga", "4i", 0.4968, 0, 0.6531]], "relaxed_in": "r²SCAN", "starting_structure": "a calculated one from the Alexandria database"}, "values": {"unscreened_plasma_energy_of_free_electrons_eV": 2.21, "least_unscreened_plasma_energy_over_polarisations_eV": 1.81, "polarisation_of_plasmon_and_onset": "in the direction in which the crystal conducts best", "lowest_plasmon_eV": 9.34, "interband_onset_eV": null, "reflectance_percent": {"450 nm": 43, "550 nm": 48, "633 nm": 55, "650 nm": 56}, "permittivity_at_633_nm": {"ε1": -4.4, "ε2": 12}, "interband_ε2": {"0.5 eV": 37, "0.75 eV": 34, "1 eV": 30, "1.25 eV": 26, "1.5 eV": 21, "2 eV": 11, "3 eV": 7.7, "5 eV": 4.6}, "plasmonic_quality_−ε1/ε2_at_633_nm": 0.38, "colour_CIELAB": {"L*": 75, "a*": 4, "b*": 7, "C*": 8}, "sunlight_absorbed_by_an_opaque_piece_percent": 46, "daylight_through_a_10_nm_film_percent": 42, "width_of_hyperbolic_range_eV": 0.0, "absorption_of_a_small_sphere_in_water_um2_per_um3": {"400 to 700 nm": 26, "700 to 1350 nm": 6.1}, "mean_interband_ε2_from_800_to_2500_nm": 29}, "ground_state": {"method": "r²SCAN", "program": "dft", "energy_above_hull_meV_per_atom": 61, "magnetic_order": "none"}, "notes_on_the_results": {"notes": ["The free electrons' plasma energy is 2.21 eV (2.8 at 34° from c, 1.9 along b and 1.8 at 15° from a). The plasmon is given for light polarised in the direction in which the crystal conducts best. That polarisation's ε₁ first rises through zero at 0.48 eV, but with an ε₂ of 68 that is too damped to count as a plasmon. The lowest zero that is sharp, or has little loss, is the plasmon at 9.34 eV.", "For light polarised in the direction in which the crystal conducts best, the ε₂ of the transitions between bands is already over 1 at 0.3 eV, the lowest energy that is looked at, so no onset is given. A clear window, in which it stays under 1 just above the plasmon, is looked for only where the plasmon lies under 5 eV.", "At 633 nm, by axis, ε is −10 + 10i at 48° from a, −2.8 + 14i at 29° from c and −0.26 + 11i along b. Depending on the polarisation, the reflectance runs from 44 to 68%, a contrast of 25 points by the unrounded values.", "The absorption of a small sphere of it in water has no strong, clear peak between 0.5 and 5 eV, but rises to 115 μm² per μm³ by 5 eV. The sphere's plasmon needs ε₁ near −3.5 and a small ε₂.", "From 0.38 eV to 1.60 eV, ε₁ is negative for one polarisation and positive for another, and that is the widest of several such stretches. But to count as hyperbolic it has to be larger in size than ε₂ in both, and no such range is 0.05 eV wide. Within that stretch it comes nearest at 1.11 eV, where ε is −14 + 37i at 39° from c and 9.7 + 27i along b."]}, "run_times": {"this_property": ["r²SCAN single point with independent-particle optics (7 atoms, 288 k-points, 117 bands, k·p interpolation between the k-points): 83 s on 4 vCPUs (AMD EPYC)."]}}